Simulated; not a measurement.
{"formula": "Ga2S3", "space_group": "Cc", "property": "shifts of the vibrations at Γ with pressure", "method": {"name": "harmonic modes at Γ, from force constants by perturbation theory in r²SCAN, in cells with 2% less and more volume, with the shape and atoms relaxed", "program": "The DFT code, with our own scripts for the modes and their slopes", "known_error": "In our tests on 14 insulators without moments, half of 62 measured slopes, all under 10 cm⁻¹ per GPa, were met within 0.4, and nine in ten within 1.1."}, "notes": ["A Grüneisen parameter is −d ln ν/d ln V, and a slope is that times the frequency over the bulk modulus, both at zero pressure and 0 K.", "In our tests, two codes' Grüneisen parameters differed by up to 0.15 for lines above 170 cm⁻¹, and mostly by up to 0.4 for those from 90 to 150, and none under 90 was compared. For a line near 90 cm⁻¹ that pressure softens fast, they were −5.9 and −4.4.", "Polar modes are taken at their transverse frequencies.", "The cell's angles change too, so the axes' changes needn't add up to the volume's.", "The remaining notes are on the crystal's structure and ground state.", "The gap in r²SCAN is typically 20 to 30% too narrow, by our tests."], "values": {"highest_mode_slope_cm-1_per_GPa": 3.2, "highest_mode_gruneisen_parameter": 0.29, "least_gruneisen_parameter_of_modes_from_50_cm-1": -0.1, "modes": [{"frequency_cm-1": 74, "symmetry": "A′", "allowed_in": "Raman and infrared", "gruneisen_parameter": -0.1, "slope_cm-1_per_GPa": -0.2, "kinetic_energy_and_motion": "Ga 58%, S 42%"}, {"frequency_cm-1": 82, "symmetry": "A″", "allowed_in": "Raman and infrared", "gruneisen_parameter": 0.1, "slope_cm-1_per_GPa": 0.3, "kinetic_energy_and_motion": "Ga 64%, S 36%"}, {"frequency_cm-1": 89, "symmetry": "A′", "allowed_in": "Raman and infrared", "gruneisen_parameter": 0.2, "slope_cm-1_per_GPa": 0.6, "kinetic_energy_and_motion": "S 70%, Ga 30%"}, {"frequency_cm-1": 100, "symmetry": "A″", "allowed_in": "Raman and infrared", "gruneisen_parameter": 0.3, "slope_cm-1_per_GPa": 0.8, "kinetic_energy_and_motion": "Ga 72%, S 28%"}, {"frequency_cm-1": 115, "symmetry": "A′", "allowed_in": "Raman and infrared", "gruneisen_parameter": 0.4, "slope_cm-1_per_GPa": 1.3, "kinetic_energy_and_motion": "Ga 77%, S 23%"}, {"frequency_cm-1": 115, "symmetry": "A″", "allowed_in": "Raman and infrared", "gruneisen_parameter": 0.8, "slope_cm-1_per_GPa": 2.7, "kinetic_energy_and_motion": "S 62%, Ga 38%"}, {"frequency_cm-1": 142, "symmetry": "A′", "allowed_in": "Raman and infrared", "gruneisen_parameter": 0.3, "slope_cm-1_per_GPa": 1.2, "kinetic_energy_and_motion": "Ga 55%, S 45%"}, {"frequency_cm-1": 146, "symmetry": "A′", "allowed_in": "Raman and infrared", "gruneisen_parameter": 0.4, "slope_cm-1_per_GPa": 1.8, "kinetic_energy_and_motion": "Ga 68%, S 32%"}, {"frequency_cm-1": 147, "symmetry": "A″", "allowed_in": "Raman and infrared", "gruneisen_parameter": 0.8, "slope_cm-1_per_GPa": 3.2, "kinetic_energy_and_motion": "Ga 51%, S 49%"}, {"frequency_cm-1": 158, "symmetry": "A″", "allowed_in": "Raman and infrared", "gruneisen_parameter": 0.3, "slope_cm-1_per_GPa": 1.3, "kinetic_energy_and_motion": "Ga 63%, S 37%"}, {"frequency_cm-1": 173, "symmetry": "A″", "allowed_in": "Raman and infrared", "gruneisen_parameter": 0.86, "slope_cm-1_per_GPa": 4.1, "kinetic_energy_and_motion": "S 53%, Ga 47%"}, {"frequency_cm-1": 226, "symmetry": "A′", "allowed_in": "Raman and infrared", "gruneisen_parameter": 1.54, "slope_cm-1_per_GPa": 9.6, "kinetic_energy_and_motion": "S 86%"}, {"frequency_cm-1": 263, "symmetry": "A″", "allowed_in": "Raman and infrared", "gruneisen_parameter": 0.97, "slope_cm-1_per_GPa": 7.0, "kinetic_energy_and_motion": "Ga 59%, S 41%"}, {"frequency_cm-1": 275, "symmetry": "A′", "allowed_in": "Raman and infrared", "gruneisen_parameter": 0.96, "slope_cm-1_per_GPa": 7.3, "kinetic_energy_and_motion": "S 52%, Ga 48%"}, {"frequency_cm-1": 283, "symmetry": "A″", "allowed_in": "Raman and infrared", "gruneisen_parameter": 0.96, "slope_cm-1_per_GPa": 7.5, "kinetic_energy_and_motion": "S 53%, Ga 47%"}, {"frequency_cm-1": 304, "symmetry": "A′", "allowed_in": "Raman and infrared", "gruneisen_parameter": 0.53, "slope_cm-1_per_GPa": 4.4, "kinetic_energy_and_motion": "S 72%, Ga 28%; stretches Ga–S"}, {"frequency_cm-1": 319, "symmetry": "A″", "allowed_in": "Raman and infrared", "gruneisen_parameter": 0.55, "slope_cm-1_per_GPa": 4.8, "kinetic_energy_and_motion": "S 80%, Ga 20%; stretches Ga–S"}, {"frequency_cm-1": 326, "symmetry": "A′", "allowed_in": "Raman and infrared", "gruneisen_parameter": 0.62, "slope_cm-1_per_GPa": 5.6, "kinetic_energy_and_motion": "S 85%; stretches Ga–S"}, {"frequency_cm-1": 326, "symmetry": "A′", "allowed_in": "Raman and infrared", "gruneisen_parameter": 0.69, "slope_cm-1_per_GPa": 6.2, "kinetic_energy_and_motion": "S 79%, Ga 21%; stretches Ga–S"}, {"frequency_cm-1": 329, "symmetry": "A″", "allowed_in": "Raman and infrared", "gruneisen_parameter": 0.7, "slope_cm-1_per_GPa": 6.3, "kinetic_energy_and_motion": "S 80%, Ga 20%; stretches Ga–S"}, {"frequency_cm-1": 346, "symmetry": "A″", "allowed_in": "Raman and infrared", "gruneisen_parameter": 0.69, "slope_cm-1_per_GPa": 6.6, "kinetic_energy_and_motion": "S 97%; stretches Ga–S"}, {"frequency_cm-1": 348, "symmetry": "A′", "allowed_in": "Raman and infrared", "gruneisen_parameter": 0.42, "slope_cm-1_per_GPa": 4.0, "kinetic_energy_and_motion": "S 88%; stretches Ga–S"}, {"frequency_cm-1": 349, "symmetry": "A″", "allowed_in": "Raman and infrared", "gruneisen_parameter": 0.39, "slope_cm-1_per_GPa": 3.8, "kinetic_energy_and_motion": "S 94%; stretches Ga–S"}, {"frequency_cm-1": 384, "symmetry": "A″", "allowed_in": "Raman and infrared", "gruneisen_parameter": 0.59, "slope_cm-1_per_GPa": 6.2, "kinetic_energy_and_motion": "S 69%, Ga 31%; stretches Ga–S"}, {"frequency_cm-1": 384, "symmetry": "A′", "allowed_in": "Raman and infrared", "gruneisen_parameter": 0.6, "slope_cm-1_per_GPa": 6.4, "kinetic_energy_and_motion": "S 65%, Ga 35%; stretches Ga–S"}, {"frequency_cm-1": 405, "symmetry": "A″", "allowed_in": "Raman and infrared", "gruneisen_parameter": 0.29, "slope_cm-1_per_GPa": 3.3, "kinetic_energy_and_motion": "S 79%, Ga 21%; stretches Ga–S"}, {"frequency_cm-1": 405, "symmetry": "A′", "allowed_in": "Raman and infrared", "gruneisen_parameter": 0.29, "slope_cm-1_per_GPa": 3.2, "kinetic_energy_and_motion": "S 80%, Ga 20%; stretches Ga–S"}], "bulk_modulus_GPa": 36, "percent_change_of_axes_for_1_percent_of_volume": {"a": 0.44, "b": 0.37, "c": 0.2}}, "measured": ["Measured: bulk modulus 47 GPa (powder, high-pressure X-ray diffraction)."], "structure": {"cell": {"a": 11.254, "b": 6.459, "c": 7.059, "beta": 121.07}, "sites": [["Ga", "4a", 0, 0.0663, 0], ["Ga", "4a", 0.159, 0.4024, 0.4902], ["S", "4a", 0.0304, 0.4128, 0.1076], ["S", "4a", 0.202, 0.0894, 0.6343], ["S", "4a", 0.3631, 0.4129, 0.117]], "relaxed_in": "r²SCAN", "starting_structure": "a measured one from the Crystallography Open Database"}, "ground_state": {"method": "r²SCAN", "program": "dft", "energy_above_hull_meV_per_atom": 0, "magnetic_order": "none"}, "notes_on_the_results": {"notes": ["A separate calculation of its harmonic spectrum, by frozen waves, found no imaginary mode at its own wavevectors."]}, "run_times": {"this_property": ["r²SCAN relaxation in a fixed cell, 9 runs (10 atoms, 180 k-points): from 10 s (2 steps) to 25 s (5 steps) on 16 vCPUs, summing to 2.4 min.", "r²SCAN DFPT Γ-point phonons with their ground state, 3 runs (10 atoms, 72 k-points): 21 to 25 s each on 16 vCPUs (AMD EPYC), summing to 68 s.", "Together these used 57 vCPU-minutes."]}}